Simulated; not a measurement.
{"formula": "Si3P4", "space_group": "P-43m", "property": "point defect", "of": {"defect": "S on P's site"}, "method": {"name": "HSE06 supercell at one k-point, with the atoms held where r²SCAN left them after a search in PBEsol, and corrected for its size", "program": "VASP 6.6.1, with our DFT code for the band gap and the permittivities, and pydefect 0.10.1 for the correction"}, "notes": ["Charges from +1 to −1 were calculated, in a supercell of 56 atoms whose images lie 10.2 Å apart. There, at one mean-value k-point, away from Γ, VASP relaxed ten defect structures with PBEsol, and then, with r²SCAN, the best at each charge that the defect held. A relaxation stops, often at its first step in the second functional, once it is predicted to gain under 4 meV more in the first or 8 meV in the second, and that gain is counted. One that runs out of steps may have up to 50 meV left. The size correction (after Kumagai and Oba) uses a static permittivity of 13.1.", "Only the nearest neighbours are listed, so longer bonds may be left out.", "A shallow level's depth isn't the hybrid's own, since the model takes its mass and permittivity from the study in r²SCAN."], "caution": "Some of these results are doubtful; see the notes after them.", "values": {"host_band_gap_eV": 1.02, "stable_charges": [1, 0], "further_charges_may_be_stable": true, "transition_levels": [{"charges": "+1/0", "above_valence_band_eV": 0.97, "below_conduction_band_eV": 0.04, "kind": "shallow donor"}]}, "structure": {"cell": {"a": 5.083}, "sites": [["Si", "3c", 0, 0.5, 0.5], ["P", "4e", 0.2274, 0.2274, 0.2274]], "relaxed_in": "r²SCAN", "starting_structure": "a calculated one from the Alexandria database"}, "ground_state": {"method": "r²SCAN", "program": "our DFT code", "energy_above_hull_meV_per_atom": 31, "magnetic_order": "none"}, "notes_on_the_results": {"notes": ["VASP then ran HSE06 on two of the defect's structures and on the perfect cell, with the atoms held. Those are the states that were stable in r²SCAN or might become so, and the hybrid hasn't tested any other charge. The valence-band top is the perfect cell's highest level, moved by r²SCAN's step from its k-point to the true top, and the gap of 1.0 eV is HSE06's by our DFT code.", "As the Fermi level rises through the gap, the defect's charge goes from +1 to 0. (+1/0) is shallow: no deeper state of its electron was found, and a hydrogen-like model with a calculated band mass of 0.54 free-electron masses binds it by roughly 0.043 eV. No negative state was found to be stable in the gap.", "Counting from the valence-band top, the study from r²SCAN's energies, in the same gap, has (+1/0) shallow, about 0.043 eV from the conduction-band bottom by a hydrogen-like model.", "At a charge of +1, it has 3 Si at 2.29 Å, where P had 3 Si at 2.27 Å.", "In HSE06 some of the charge is in a band at a charge of 0, so that state is left out.", "At a charge of −1 the extra electrons spread widely from each of the search's usual starting structures that settled in PBEsol, whose conduction band lies too low. So four distorted starting structures were relaxed again at a k-point where that band lies 0.56 eV higher. The lowest structure that kept those electrons localised gave no such state back at the usual k-point, with its atoms held. A DX centre isn't ruled out.", "These further numbers aren't settled. A state at a charge of 0 isn't counted, since some of the charge is in a band. If it is counted, then by HSE06's own states, at +1 and 0, (+1/0) lies 0.01 eV below the conduction-band bottom. The energy of so spread an electron depends on the cell. At its one k-point, the perfect crystal's lowest empty level lies 0.37 eV above the conduction-band bottom, and the electron gains up to 0.12 eV by exchange with itself.", "The remaining notes are on the crystal's structure and ground state.", "At its size, the gap in r²SCAN is typically 20 to 40% too narrow, by our tests, and can be under half the real one."], "on_the_method": {"known_error": "Twenty donors' levels were 0.13 eV from measured ones on average, but the eight deeper than 0.1 eV were 0.3 off and the worst 1.2."}}, "run_times": {"this_property": ["Our DFT code, r²SCAN single point (7 atoms, 5×5×5 k-mesh): 3 s on 4 vCPUs (Intel Xeon 6975P-C).", "Our DFT code, HSE06 single point with band energies (7 atoms, 108 k-points, bands at 2 k-points): 15 s on 16 vCPUs (AMD EPYC).", "Our DFT code, r²SCAN single point with band energies (7 atoms, 128 k-points, bands at 4 k-points): 4 s on 4 vCPUs (AMD EPYC).", "Our DFT code, r²SCAN DFPT Γ-point phonons, permittivity and Born charges with their ground state (7 atoms, 500 k-points, 14×14×14 k-mesh for the density and further k-points of its own for the field's response): 45 s on 16 vCPUs (AMD EPYC).", "pydefect, finite-size charge corrections, 11 runs: 2 s each on 4 vCPUs (AMD EPYC), summing to 22 s.", "Its runs, timed or not, include those on the perfect crystal, and the semilocal search for the defect's structures."]}}